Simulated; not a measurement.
{"formula": "P2S3", "space_group": "P2_1/c", "property": "one free layer's structure and bands, and the energy to peel it off the crystal", "method": {"name": "r²SCAN+rVV10, with HSE06 for the gap that is marked so", "program": "dft", "known_error": "In our tests its exfoliation energies lay within the wide scatter of measurements for three crystals and 35% under the one measurement for a fourth, the gaps of 11 monolayers were on average a fifth narrower than tunnelling spectra give on a substrate (which itself narrows them), and the ionisation energies of three dichalcogenides were within 0.15 eV of the usual values on a substrate, so that with the narrow gaps their affinities came out 0.4 to 0.6 eV too large, while wide-gap BN's ionisation energy was 1.5 eV too small. Those tests were all without HSE06."}, "notes": ["X lies along the layer's a, and Y along its b.", "The layer's values leave out spin–orbit coupling.", "The shortest contact between the crystal's layers is S–S.", "The layer was relaxed with about 14 Å of vacuum between its images, keeping its symmetry, and wasn't tested for distortions or unstable vibrations. Its cell is converged to about 0.3% by its stress, with any steps made between relaxations in fixed cells.", "The space group and the ground state are the bulk crystal's, as are the sizes of the errors in the later notes, though their warnings about the method hold for the layer too.", "The remaining notes are on the crystal's structure and ground state.", "A crystal with this formula and space group has been made, but this one began from another, predicted structure, and needn't have the same arrangement of atoms.", "The gap in r²SCAN+rVV10 is typically 20 to 30% too narrow, by our tests."], "caution": "Some of these results are doubtful; see the notes after them.", "values": {"exfoliation_energy_meV_per_Å2": 15.9, "exfoliation_energy_meV_per_atom": 75, "layer_band_gap_eV": 2.73, "layer_gap_is_direct": false, "layer_least_direct_gap_eV": 2.85, "layer_valence_top_at": "a point 0.9 of the way from Γ to Y", "layer_conduction_bottom_at": "Γ", "layer_band_gap_hse06_eV": 3.45, "layer_ionisation_energy_eV": 6.31, "layer_electron_affinity_eV": 3.58, "layer_magnetic_order": "none", "layer_thickness_between_outermost_nuclei_Å": 2.4, "layer_strain_when_freed_percent": {"least": -1.3, "greatest": 3.4}, "layer_spacing_in_the_crystal_Å": 4.8, "shortest_contact_between_layers_Å": 3.32}, "structure": {"free_layer": {"layer_group_in_its_standard_setting": "pm2_1n", "cell": {"a": 4.519, "b": 10.642, "gamma": 90.0}, "columns": ["element", "x", "y", "height_Å"], "atoms": [["P", 0.8729, 0.1462, -0.629], ["P", 0.8729, 0.8538, -0.629], ["P", 0.3729, 0.3538, 0.629], ["P", 0.3729, 0.6462, 0.629], ["S", 0.557, 0.2834, -1.198], ["S", 0.557, 0.7166, -1.198], ["S", 0.1157, 0.5, -0.277], ["S", 0.6157, 0.0, 0.277], ["S", 0.057, 0.2166, 1.198], ["S", 0.057, 0.7834, 1.198]], "relaxed_in": "r²SCAN+rVV10"}, "bulk_crystal": {"cell": {"a": 4.373, "b": 9.608, "c": 11.587, "beta": 111.59}, "sites": [["P", "4e", 0.1093, 0.1834, 0.4851], ["P", "4e", 0.3926, 0.1978, 0.7704], ["S", "4e", 0.1519, 0.6313, 0.597], ["S", "4e", 0.2947, 0.1126, 0.3492], ["S", "4e", 0.5112, 0.2096, 0.1237]], "relaxed_in": "r²SCAN+rVV10", "starting_structure": "a calculated one from the Alexandria database"}}, "ground_state": {"method": "r²SCAN+rVV10", "program": "dft", "energy_above_hull_meV_per_atom": 26, "magnetic_order": "none"}, "notes_on_the_results": {"notes": ["Where the edges lie is less sure than the gap, since other valleys may come close.", "In HSE06, by the DFT code, at the same positions and without spin–orbit coupling, the layer's gap is 3.45 eV, indirect by 0.13 eV. The crystal's gap in HSE06 is 3.14 eV.", "The remaining notes are on the crystal's structure and ground state.", "Another structure of this formula, one from the Materials Project in space group P2_1/c too, made of separate P₄S₆ molecules, lies 16 meV per atom below the crystal."]}, "run_times": {"this_property": ["r²SCAN+rVV10 single point, 10 runs (20 atoms, 54 k-points): 6 to 10 s each on 16 vCPUs, summing to 84 s.", "r²SCAN+rVV10 single point, 2 runs (10 atoms, cell with vacuum): 8 s (15 k-points) and 13 s (18 k-points) on 4 vCPUs (AMD EPYC).", "r²SCAN+rVV10 relaxation in a fixed cell, 6 runs (10 atoms, 18 k-points, cell with vacuum): from 7 s to 13 s (both of those: 6 steps) on 16 vCPUs, summing to 54 s.", "r²SCAN+rVV10 single point with band energies, 2 runs (10 atoms, 15 k-points, cell with vacuum): 12 s (bands at 37 k-points) and 17 s (bands at 47 k-points) on 16 vCPUs (AMD EPYC).", "r²SCAN+rVV10 single point with band energies (10 atoms, 15 k-points, bands at 14 k-points, cell with vacuum): 14 s on 4 vCPUs (AMD EPYC).", "HSE06 single point with band energies (10 atoms, 10 k-points, bands at 5 k-points, cell with vacuum): 16 s on 32 vCPUs (Intel Xeon).", "HSE06 single point with band energies (20 atoms, 24 k-points, bands at 4 k-points): 15 s on 16 vCPUs (AMD EPYC).", "Together these used 59 vCPU-minutes."]}}